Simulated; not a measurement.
{"formula": "BaLaCuTe3", "space_group": "P2_1/m", "property": "refractive index and optical absorption", "method": {"name": "r²SCAN+rVV10 by independent particles, moved to HSE06's gap, without excitons, local fields, phonons or spin–orbit coupling", "program": "dft", "known_error": "In our tests on 54 crystals with direct gaps over 1.2 eV, it missed the refractive index measured below the gap by 3% on average, while Abbe numbers were about a quarter too high, and absorption near the edge was often only half the measured."}, "notes": ["If p, d or f levels of Te form a band edge, spin–orbit coupling mixes them, which can brighten a weak or forbidden transition, though not one that parity forbids, and can shrink the spread between polarisations. r²SCAN+rVV10 misplaces the f levels of La, so the transitions from or to them are unreliable.", "The onsets share the error of HSE06's gap. In our tests on 80 compounds of Cu or Ag, HSE06 missed the measured gap by 0.35 eV on average, and was usually too narrow.", "The remaining notes are on the crystal's structure and ground state.", "r²SCAN+rVV10 puts Cu's and Ag's filled d levels too high, so such a compound's gap is typically 0.6 to 1.1 eV too narrow, and can close."], "caution": "Some of these results are doubtful; see the notes after them.", "values": {"refractive_index_at_long_wavelengths": 2.71, "electronic_permittivity": 7.32, "refractive_index_at_589_nm": 3.13, "refractive_index_at_589_nm_by_polarisation": {"at 36° from a": 2.98, "along b": 3.16, "at 49° from c": 3.24}, "birefringence_at_long_wavelengths": 0.128, "birefringence_at_589_nm": 0.267, "abbe_number": null, "onset_of_direct_absorption_at_1_per_μm_eV": 2.02, "onset_above_band_gap_eV": 0.87, "onset_of_direct_absorption_at_10_per_μm_eV": 2.61, "direct_absorption_at_589_nm_per_μm": 1.3, "efficiency_of_an_ideal_solar_cell_0.5_μm_thick_by_direct_absorption_percent": 14.8}, "structure": {"cell": {"a": 9.618, "b": 4.508, "c": 9.846, "beta": 102.8}, "sites": [["Ba", "2e", 0.1793, 0.25, 0.2421], ["La", "2e", 0.6716, 0.25, 0.1656], ["Cu", "2e", 0.0811, 0.25, 0.5901], ["Te", "2e", 0.1022, 0.25, 0.864], ["Te", "2e", 0.5647, 0.25, 0.8255], ["Te", "2e", 0.8009, 0.25, 0.4869]], "relaxed_in": "r²SCAN+rVV10", "starting_structure": "a calculated one from the Alexandria database"}, "ground_state": {"method": "r²SCAN+rVV10", "program": "dft", "energy_above_hull_meV_per_atom": 32, "magnetic_order": "none"}, "notes_on_the_results": {"notes": ["Every transition is moved up by 0.45 eV, which makes the least direct gap 1.16 eV, as in HSE06. That is also its band gap, to within 0.02 eV.", "The transition across r²SCAN+rVV10's least direct gap, at Γ, is forbidden or nearly so: its Kane energy 2|p|²/m is under 0.01 eV. The first transition at that point whose mean Kane energy is 1 eV or more lies 1.45 eV higher.", "Direct absorption that is under 1 per μm, but can still matter in a thick piece, begins at the least direct gap of 1.16 eV.", "Some polarisation reaches 1 per μm at 1.80 eV, and at 2.28 eV all of them do, a spread of 0.48 eV. The first polarisation lies at 4° from c and the last along b, 90° apart.", "Up to 8 eV, the mean ε₂, smoothed by 0.1 eV, has peaks of 7.9 at 3.5 eV and 8.8 at 5.7 eV.", "Light of 589 nm lies above the direct gap, so the index there is the real part of a complex one, which we haven't tested and which can change fast with the wavelength. The mean index rises by 0.6240 from 656 to 486 nm, for an Abbe number of 3.4, which doesn't count, since the crystal absorbs at or near those wavelengths.", "Sunlight (AM1.5G) offers 42.4 mA/cm² above the band gap of 1.15 eV, of which a film 500 nm thick on a mirror, with no reflection at its front, absorbs 19.3. With only the radiative loss of a perfect absorber with that gap, a film's efficiency would be 14.8%.", "Spin–orbit coupling, which is left out, narrows the least direct gap by 0.15 eV, and may move the onsets by as much.", "The remaining notes are on the crystal's structure and ground state.", "The crystal lies 32 meV per atom above another structure of this formula, a measured one (COD 1522269) in space group Pnma."]}, "run_times": {"this_property": ["HSE06 single point with band energies (12 atoms, 48 k-points, bands at 3 k-points): 24 s on 32 vCPUs (AMD EPYC).", "HSE06 single point (12 atoms, 48 k-points): 26 s on 32 vCPUs (AMD EPYC).", "r²SCAN+rVV10 single point with independent-particle optics (12 atoms, 72 k-points, 36-point k-mesh for the optics, 194 bands, k·p interpolation between the k-points): 2.6 min on 4 vCPUs (AMD EPYC).", "r²SCAN+rVV10 single point with independent-particle optics (12 atoms, 72 k-points, 1 k-point for the optics, 55 empty bands): 25 s on 16 vCPUs (AMD EPYC).", "Together these used 44 vCPU-minutes."]}}